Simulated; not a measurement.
{"material": "amorphous B₂Ba₂O₅ on 4H-SiC", "family": "amorphous insulators on GaN and silicon carbide", "design": {"channel": "4H-SiC", "host": "B", "guest": "Ba", "share": 0.5, "nitrogen": 0}, "what": "one periodic stack of amorphous B₂Ba₂O₅ and 4H-SiC(0001), with two interfaces", "formula": "Ba22B22C120H24O67Si120", "method": "Quenched from the melt with the learned potential PET-MAD, and partly relaxed in r²SCAN with the channel's inner planes held. The barriers use this stack's line-up, HSE06 edges for the channel, and dielectric-dependent PBE0 edges for the vibrating glass. The channel is two mirrored halves, whose backs are capped with hydrogen and face each other across a gap.", "check_against_measurements": {"summary": "Barriers for holes were compared with 18 photoemission values from three groups, mostly of simple oxides on GaN. A change of insulator within one group's values was 0.63 eV off, against 1.03 eV for predicting no change, but among the metal oxides alone it was hardly better than predicting no change. Barriers for electrons failed the same check (1.6 eV off, no better than no change), and oxynitrides, the interface's own dipole and the other properties are unchecked.", "properties": {"barrier for holes": {"bar": "missed, with an error in a change of 0.63 eV, where 0.5 was allowed and predicting no change gives 1.03", "least_change_taken_as_resolved": "0.65 eV"}}, "failed": {"barrier for electrons": "an error in a change of 1.63 eV, against a bar of 0.50 and 1.60 for predicting no change"}}, "known_limit": "Against 12 measured cases on GaN and SiC, ten of this method's conduction edges were within about 0.8 eV, as often high as low. MgO's was about 3 eV too low, and that of an oxide of Al and Ti 1.5 eV too high. So a change in the barrier for electrons between insulators was no better than predicting none.", "caveats": ["By our own rule, a cell is partly crystallised if its cations' strongest Bragg peak is over half a perfect crystal's. Glassy ones have 0.15 to 0.4 of it, and some lie between.", "The hybrid's gaps of these glasses can miss those of real films by about 2 eV either way. Silica's is 9.9 eV against a measured 8.9 (Afanas'ev and Stesmans, 2000), and MgO's barriers on GaN are 2.3 eV for holes and 0.1 for electrons, against a measured 1.2 and 2.8 (Supardan and colleagues, 2019)."], "quench_ps": 13.8, "partly_crystallised": false, "strongest_bragg_peak_of_the_cations": 0.177, "barriers_ev": {"electrons": 0.247, "holes": 2.569}, "r2scan_gap_at_one_k_point_ev": 1.87, "largest_force_left_ev_angstrom": 0.213, "structure_from_learned_potential": {"lattice_angstrom": [[9.228, 5.328, 0.0], [-9.228, 5.328, 0.0], [0.0, 0.0, 49.977]], "sites_fractional": [["Si", 0.0068, 0.5097, 0.5466], ["Si", 0.1692, 0.8326, 0.5475], ["Si", 0.991, 0.0006, 0.5504], ["Si", 0.1667, 0.334, 0.5415], ["Si", 0.3299, 0.6727, 0.5483], ["Si", 0.33, 0.1644, 0.5502], ["Si", 0.5073, 0.5006, 0.5482], ["Si", 0.6585, 0.8279, 0.5495], ["Si", 0.5036, 0.0033, 0.5509], ["Si", 0.6679, 0.3399, 0.5486], ["Si", 0.8307, 0.6664, 0.5484], ["Si", 0.8339, 0.1752, 0.5499], ["C", 0.1687, 0.67, 0.5332], ["C", 0.3348, 0.0015, 0.5365], ["C", 0.1628, 0.1649, 0.5363], ["C", 0.3367, 0.5033, 0.5377], ["C", 0.4973, 0.8347, 0.536], ["C", 0.4976, 0.3316, 0.5358], ["C", 0.667, 0.6673, 0.5349], ["C", 0.8276, 0.0021, 0.537], ["C", 0.6675, 0.1723, 0.5367], ["C", 0.8357, 0.5026, 0.5354], ["C", 0.9994, 0.8358, 0.5373], ["C", 0.002, 0.3381, 0.5354], ["Si", 0.1674, 0.6681, 0.4969], ["Si", 0.3345, 0.0004, 0.4987], ["Si", 0.1657, 0.1653, 0.4977], ["Si", 0.335, 0.5014, 0.4978], ["Si", 0.4995, 0.8344, 0.4985], ["Si", 0.4999, 0.3324, 0.4982], ["Si", 0.6672, 0.667, 0.4978], ["Si", 0.8315, 0.9999, 0.4989], ["Si", 0.6661, 0.1671, 0.4987], ["Si", 0.8334, 0.5005, 0.4979], ["Si", 0.9993, 0.8336, 0.4987], ["Si", 0.9993, 0.3335, 0.4972], ["C", 0.1667, 0.5, 0.4855], ["C", 0.3333, 0.8333, 0.4855], ["C", 0.1667, 1.0, 0.4855], ["C", 0.3333, 0.3333, 0.4855], ["C", 0.5, 0.6667, 0.4855], ["C", 0.5, 0.1667, 0.4855], ["C", 0.6667, 0.5, 0.4855], ["C", 0.8333, 0.8333, 0.4855], ["C", 0.6667, 1.0, 0.4855], ["C", 0.8333, 0.3333, 0.4855], ["C", 0.0, 0.6667, 0.4855], ["C", 0.0, 0.1667, 0.4855], ["Si", 0.1667, 0.5, 0.4476], ["Si", 0.3333, 0.8333, 0.4476], ["Si", 0.1667, 1.0, 0.4476], ["Si", 0.3333, 0.3333, 0.4476], ["Si", 0.5, 0.6667, 0.4476], ["Si", 0.5, 0.1667, 0.4476], ["Si", 0.6667, 0.5, 0.4476], ["Si", 0.8333, 0.8333, 0.4476], ["Si", 0.6667, 1.0, 0.4476], ["Si", 0.8333, 0.3333, 0.4476], ["Si", 0.0, 0.6667, 0.4476], ["Si", 0.0, 0.1667, 0.4476], ["C", 0.1667, 0.6667, 0.435], ["C", 0.3333, 0.0, 0.435], ["C", 0.1667, 0.1667, 0.435], ["C", 0.3333, 0.5, 0.435], ["C", 0.5, 0.8333, 0.435], ["C", 0.5, 0.3333, 0.435], ["C", 0.6667, 0.6667, 0.435], ["C", 0.8333, 0.0, 0.435], ["C", 0.6667, 0.1667, 0.435], ["C", 0.8333, 0.5, 0.435], ["C", 0.0, 0.8333, 0.435], ["C", 0.0, 0.3333, 0.435], ["Si", 0.1667, 0.6667, 0.3972], ["Si", 0.3333, 0.0, 0.3972], ["Si", 0.1667, 0.1667, 0.3972], ["Si", 0.3333, 0.5, 0.3972], ["Si", 0.5, 0.8333, 0.3972], ["Si", 0.5, 0.3333, 0.3972], ["Si", 0.6667, 0.6667, 0.3972], ["Si", 0.8333, 0.0, 0.3972], ["Si", 0.6667, 0.1667, 0.3972], ["Si", 0.8333, 0.5, 0.3972], ["Si", 0.0, 0.8333, 0.3972], ["Si", 0.0, 0.3333, 0.3972], ["C", 1.0, 0.5, 0.3847], ["C", 0.1667, 0.8333, 0.3847], ["C", 0.0, 0.0, 0.3847], ["C", 0.1667, 0.3333, 0.3847], ["C", 0.3333, 0.6667, 0.3847], ["C", 0.3333, 0.1667, 0.3847], ["C", 0.5, 0.5, 0.3847], ["C", 0.6667, 0.8333, 0.3847], ["C", 0.5, 1.0, 0.3847], ["C", 0.6667, 0.3333, 0.3847], ["C", 0.8333, 0.6667, 0.3847], ["C", 0.8333, 0.1667, 0.3847], ["Si", 1.0, 0.5, 0.3468], ["Si", 0.1667, 0.8333, 0.3468], ["Si", 0.0, 0.0, 0.3468], ["Si", 0.1667, 0.3333, 0.3468], ["Si", 0.3333, 0.6667, 0.3468], ["Si", 0.3333, 0.1667, 0.3468], ["Si", 0.5, 0.5, 0.3468], ["Si", 0.6667, 0.8333, 0.3468], ["Si", 0.5, 1.0, 0.3468], ["Si", 0.6667, 0.3333, 0.3468], ["Si", 0.8333, 0.6667, 0.3468], ["Si", 0.8333, 0.1667, 0.3468], ["C", 0.1667, 0.6667, 0.3342], ["C", 0.3333, 0.0, 0.3342], ["C", 0.1667, 0.1667, 0.3342], ["C", 0.3333, 0.5, 0.3342], ["C", 0.5, 0.8333, 0.3342], ["C", 0.5, 0.3333, 0.3342], ["C", 0.6667, 0.6667, 0.3342], ["C", 0.8333, 0.0, 0.3342], ["C", 0.6667, 0.1667, 0.3342], ["C", 0.8333, 0.5, 0.3342], ["C", 0.0, 0.8333, 0.3342], ["C", 0.0, 0.3333, 0.3342], ["H", 0.1667, 0.6667, 0.3128], ["H", 0.3333, 0.0, 0.3128], ["H", 0.1667, 0.1667, 0.3128], ["H", 0.3333, 0.5, 0.3128], ["H", 0.5, 0.8333, 0.3128], ["H", 0.5, 0.3333, 0.3128], ["H", 0.6667, 0.6667, 0.3128], ["H", 0.8333, 0.0, 0.3128], ["H", 0.6667, 0.1667, 0.3128], ["H", 0.8333, 0.5, 0.3128], ["H", 0.0, 0.8333, 0.3128], ["H", 0.0, 0.3333, 0.3128], ["Si", 0.0014, 0.4999, 0.999], ["Si", 0.1711, 0.8388, 0.0008], ["Si", 0.9994, 0.9969, 0.9969], ["Si", 0.1604, 0.326, 0.9988], ["Si", 0.3391, 0.6706, 0.0011], ["Si", 0.3322, 0.1632, 0.0001], ["Si", 0.4957, 0.4982, 0.9983], ["Si", 0.6653, 0.8332, 0.0012], ["Si", 0.4988, 0.0026, 0.0033], ["Si", 0.6676, 0.3306, 0.0], ["Si", 0.8342, 0.6645, 0.9974], ["Si", 0.8303, 0.1706, 0.0002], ["C", 0.1687, 0.668, 0.0115], ["C", 0.3334, 0.0009, 0.0148], ["C", 0.1653, 0.1629, 0.0119], ["C", 0.33, 0.4985, 0.0119], ["C", 0.5014, 0.8356, 0.0141], ["C", 0.5002, 0.333, 0.0115], ["C", 0.6665, 0.6656, 0.0114], ["C", 0.8339, 0.002, 0.0112], ["C", 0.6658, 0.1668, 0.014], ["C", 0.8343, 0.4992, 0.0118], ["C", 0.9996, 0.8315, 0.0116], ["C", 0.9985, 0.3338, 0.0125], ["Si", 0.1666, 0.6665, 0.0501], ["Si", 0.3328, 0.0004, 0.0514], ["Si", 0.1661, 0.1655, 0.0497], ["Si", 0.3326, 0.4993, 0.0499], ["Si", 0.5003, 0.8335, 0.0513], ["Si", 0.5, 0.3335, 0.0498], ["Si", 0.6669, 0.6662, 0.0497], ["Si", 0.8342, 0.0007, 0.0497], ["Si", 0.6668, 0.1671, 0.0511], ["Si", 0.8337, 0.5001, 0.0498], ["Si", 0.9997, 0.8332, 0.0496], ["Si", 0.9998, 0.3336, 0.0501], ["C", 0.1667, 0.5, 0.0629], ["C", 0.3333, 0.8333, 0.0629], ["C", 0.1667, 1.0, 0.0629], ["C", 0.3333, 0.3333, 0.0629], ["C", 0.5, 0.6667, 0.0629], ["C", 0.5, 0.1667, 0.0629], ["C", 0.6667, 0.5, 0.0629], ["C", 0.8333, 0.8333, 0.0629], ["C", 0.6667, 1.0, 0.0629], ["C", 0.8333, 0.3333, 0.0629], ["C", 0.0, 0.6667, 0.0629], ["C", 0.0, 0.1667, 0.0629], ["Si", 0.1667, 0.5, 0.1008], ["Si", 0.3333, 0.8333, 0.1008], ["Si", 0.1667, 1.0, 0.1008], ["Si", 0.3333, 0.3333, 0.1008], ["Si", 0.5, 0.6667, 0.1008], ["Si", 0.5, 0.1667, 0.1008], ["Si", 0.6667, 0.5, 0.1008], ["Si", 0.8333, 0.8333, 0.1008], ["Si", 0.6667, 1.0, 0.1008], ["Si", 0.8333, 0.3333, 0.1008], ["Si", 0.0, 0.6667, 0.1008], ["Si", 0.0, 0.1667, 0.1008], ["C", 0.1667, 0.6667, 0.1134], ["C", 0.3333, 0.0, 0.1134], ["C", 0.1667, 0.1667, 0.1134], ["C", 0.3333, 0.5, 0.1134], ["C", 0.5, 0.8333, 0.1134], ["C", 0.5, 0.3333, 0.1134], ["C", 0.6667, 0.6667, 0.1134], ["C", 0.8333, 0.0, 0.1134], ["C", 0.6667, 0.1667, 0.1134], ["C", 0.8333, 0.5, 0.1134], ["C", 0.0, 0.8333, 0.1134], ["C", 0.0, 0.3333, 0.1134], ["Si", 0.1667, 0.6667, 0.1512], ["Si", 0.3333, 0.0, 0.1512], ["Si", 0.1667, 0.1667, 0.1512], ["Si", 0.3333, 0.5, 0.1512], ["Si", 0.5, 0.8333, 0.1512], ["Si", 0.5, 0.3333, 0.1512], ["Si", 0.6667, 0.6667, 0.1512], ["Si", 0.8333, 0.0, 0.1512], ["Si", 0.6667, 0.1667, 0.1512], ["Si", 0.8333, 0.5, 0.1512], ["Si", 0.0, 0.8333, 0.1512], ["Si", 0.0, 0.3333, 0.1512], ["C", 1.0, 0.5, 0.1636], ["C", 0.1667, 0.8333, 0.1636], ["C", 0.0, 0.0, 0.1636], ["C", 0.1667, 0.3333, 0.1636], ["C", 0.3333, 0.6667, 0.1636], ["C", 0.3333, 0.1667, 0.1636], ["C", 0.5, 0.5, 0.1636], ["C", 0.6667, 0.8333, 0.1636], ["C", 0.5, 1.0, 0.1636], ["C", 0.6667, 0.3333, 0.1636], ["C", 0.8333, 0.6667, 0.1636], ["C", 0.8333, 0.1667, 0.1636], ["Si", 1.0, 0.5, 0.2015], ["Si", 0.1667, 0.8333, 0.2015], ["Si", 0.0, 0.0, 0.2015], ["Si", 0.1667, 0.3333, 0.2015], ["Si", 0.3333, 0.6667, 0.2015], ["Si", 0.3333, 0.1667, 0.2015], ["Si", 0.5, 0.5, 0.2015], ["Si", 0.6667, 0.8333, 0.2015], ["Si", 0.5, 1.0, 0.2015], ["Si", 0.6667, 0.3333, 0.2015], ["Si", 0.8333, 0.6667, 0.2015], ["Si", 0.8333, 0.1667, 0.2015], ["C", 0.1667, 0.6667, 0.2141], ["C", 0.3333, 0.0, 0.2141], ["C", 0.1667, 0.1667, 0.2141], ["C", 0.3333, 0.5, 0.2141], ["C", 0.5, 0.8333, 0.2141], ["C", 0.5, 0.3333, 0.2141], ["C", 0.6667, 0.6667, 0.2141], ["C", 0.8333, 0.0, 0.2141], ["C", 0.6667, 0.1667, 0.2141], ["C", 0.8333, 0.5, 0.2141], ["C", 0.0, 0.8333, 0.2141], ["C", 0.0, 0.3333, 0.2141], ["H", 0.1667, 0.6667, 0.2355], ["H", 0.3333, 0.0, 0.2355], ["H", 0.1667, 0.1667, 0.2355], ["H", 0.3333, 0.5, 0.2355], ["H", 0.5, 0.8333, 0.2355], ["H", 0.5, 0.3333, 0.2355], ["H", 0.6667, 0.6667, 0.2355], ["H", 0.8333, 0.0, 0.2355], ["H", 0.6667, 0.1667, 0.2355], ["H", 0.8333, 0.5, 0.2355], ["H", 0.0, 0.8333, 0.2355], ["H", 0.0, 0.3333, 0.2355], ["B", 0.2536, 0.651, 0.8241], ["O", 0.8051, 0.6414, 0.5812], ["O", 0.566, 0.4346, 0.7884], ["O", 0.3128, 0.156, 0.5818], ["O", 0.5123, 0.8751, 0.9338], ["B", 0.6707, 0.5135, 0.5909], ["B", 0.9752, 0.4827, 0.9394], ["O", 0.0168, 0.5099, 0.9661], ["O", 0.7661, 0.7616, 0.9089], ["O", 0.1814, 0.6016, 0.8453], ["O", 0.0585, 0.5705, 0.9193], ["O", 0.9969, 0.1401, 0.8061], ["Ba", 0.3557, 0.7856, 0.8886], ["O", 0.1953, 0.1911, 0.755], ["O", 0.6891, 0.2687, 0.6556], ["Ba", 0.837, 0.0297, 0.9299], ["Ba", 0.4839, 0.1666, 0.6163], ["O", 0.1218, 0.0601, 0.675], ["O", 0.8351, 0.7203, 0.7617], ["O", 0.2784, 0.0099, 0.6498], ["O", 0.5061, 0.6124, 0.9048], ["O", 0.152, 0.6629, 0.619], ["Ba", 0.5229, 0.014, 0.8081], ["Ba", 0.228, 0.629, 0.7451], ["O", 0.275, 0.007, 0.8297], ["B", 0.7544, 0.6354, 0.6378], ["O", 0.7126, 0.7356, 0.6419], ["Ba", 0.0665, 0.2717, 0.6895], ["O", 0.6379, 0.8354, 0.968], ["O", 0.4047, 0.7216, 0.6673], ["O", 0.2873, 0.4405, 0.7661], ["B", 0.9176, 0.1912, 0.813], ["Ba", 0.922, 0.9971, 0.7563], ["B", 0.3088, 0.5819, 0.6759], ["O", 0.3775, 0.1928, 0.6843], ["B", 0.6711, 0.9761, 0.8721], ["O", 0.6727, 0.9949, 0.7657], ["Ba", 0.7654, 0.0018, 0.6112], ["O", 0.3715, 0.9991, 0.9318], ["O", 0.5146, 0.1995, 0.777], ["B", 0.5087, 0.0124, 0.9403], ["O", 0.5199, 0.0115, 0.5828], ["B", 0.2305, 0.3435, 0.8698], ["O", 0.9873, 0.9817, 0.9649], ["O", 0.9291, 0.9745, 0.7056], ["B", 0.2234, 0.9526, 0.8524], ["O", 0.8356, 0.6542, 0.9653], ["O", 0.4273, 0.907, 0.7509], ["B", 0.5643, 0.3423, 0.7695], ["B", 0.0477, 0.9681, 0.6975], ["B", 0.89, 0.6444, 0.755], ["O", 0.6738, 0.3766, 0.5814], ["B", 0.1811, 0.3141, 0.7546], ["O", 0.8121, 0.1356, 0.6613], ["Ba", 0.5531, 0.6418, 0.7749], ["O", 0.9505, 0.5727, 0.7485], ["O", 0.4818, 0.4934, 0.9663], ["O", 0.6749, 0.314, 0.9674], ["O", 0.8371, 0.2431, 0.8187], ["B", 0.2674, 0.091, 0.6696], ["O", 0.4759, 0.0046, 0.9704], ["B", 0.7509, 0.2117, 0.6723], ["Ba", 0.3035, 0.2477, 0.8049], ["B", 0.7395, 0.2465, 0.9512], ["O", 0.375, 0.7029, 0.9678], ["Ba", 0.6678, 0.8711, 0.6855], ["O", 0.6042, 0.3786, 0.7427], ["Ba", 0.91, 0.3521, 0.8752], ["O", 0.3128, 0.3393, 0.8526], ["O", 0.17, 0.8021, 0.5797], ["O", 0.9794, 0.0023, 0.5824], ["Ba", 0.0233, 0.8155, 0.9288], ["O", 0.3313, 0.7054, 0.8035], ["O", 0.5634, 0.801, 0.7338], ["O", 0.1399, 0.3076, 0.9673], ["O", 0.8515, 0.2107, 0.5814], ["O", 0.87, 0.6369, 0.65], ["Ba", 0.8882, 0.4241, 0.6193], ["O", 0.8106, 0.184, 0.9678], ["Ba", 0.6317, 0.41, 0.6893], ["O", 0.3027, 0.4637, 0.664], ["Ba", 0.1554, 0.744, 0.669], ["O", 0.3339, 0.133, 0.9676], ["B", 0.5543, 0.9039, 0.7495], ["O", 0.1444, 0.3458, 0.8871], ["O", 0.1068, 0.8945, 0.7089], ["Ba", 0.791, 0.275, 0.7504], ["Ba", 0.2684, 0.4786, 0.934], ["O", 0.2988, 0.6655, 0.5807], ["O", 0.8472, 0.3577, 0.9322], ["O", 0.6226, 0.8325, 0.8815], ["O", 0.2047, 0.8707, 0.9682], ["B", 0.3289, 0.0042, 0.9589], ["B", 0.6353, 0.7322, 0.8986], ["O", 0.1774, 0.8949, 0.8748], ["Ba", 0.6371, 0.4849, 0.9319], ["O", 0.5657, 0.9855, 0.8581], ["B", 0.1675, 0.6689, 0.5912], ["O", 0.638, 0.136, 0.9328], ["O", 0.0373, 0.5366, 0.5786], ["O", 0.6341, 0.8017, 0.5809], ["O", 0.5344, 0.5014, 0.5808], ["O", 0.8028, 0.0882, 0.879], ["O", 0.6694, 0.5124, 0.6201], ["B", 0.5072, 0.802, 0.9569], ["O", 0.7583, 0.2383, 0.6997], ["Ba", 0.4362, 0.6125, 0.6196], ["Ba", 0.0558, 0.8833, 0.6152], ["Ba", 0.3522, 0.09, 0.7334], ["O", 0.2046, 0.5632, 0.6952], ["O", 0.057, 0.3053, 0.7434]]}, "structure_after_r2scan": {"lattice_angstrom": [[9.228, 5.328, 0.0], [-9.228, 5.328, 0.0], [0.0, 0.0, 49.977]], "sites_fractional": [["Si", 0.0056, 0.5069, 0.5464], ["Si", 0.1692, 0.8302, 0.5479], ["Si", 0.9925, 0.9989, 0.5507], ["Si", 0.1661, 0.332, 0.5417], ["Si", 0.3292, 0.6696, 0.5481], ["Si", 0.3301, 0.1641, 0.5501], ["Si", 0.5067, 0.4986, 0.5479], ["Si", 0.6585, 0.8263, 0.5495], ["Si", 0.5036, 0.0012, 0.5506], ["Si", 0.6669, 0.3371, 0.5483], ["Si", 0.8301, 0.6636, 0.5485], ["Si", 0.834, 0.1733, 0.5497], ["C", 0.1682, 0.6681, 0.5333], ["C", 0.3342, 1.0, 0.5368], ["C", 0.1628, 0.1634, 0.5363], ["C", 0.3364, 0.5013, 0.5375], ["C", 0.4971, 0.8325, 0.5361], ["C", 0.4975, 0.3302, 0.5356], ["C", 0.6671, 0.6662, 0.535], ["C", 0.8282, 0.0003, 0.5373], ["C", 0.6673, 0.1703, 0.5366], ["C", 0.8348, 0.5004, 0.5354], ["C", 0.9994, 0.8333, 0.5377], ["C", 0.0015, 0.3362, 0.5353], ["Si", 0.1674, 0.6679, 0.4969], ["Si", 0.3343, 0.0001, 0.4988], ["Si", 0.1655, 0.165, 0.4977], ["Si", 0.3348, 0.5009, 0.4976], ["Si", 0.4992, 0.8339, 0.4985], ["Si", 0.4999, 0.3321, 0.4981], ["Si", 0.6673, 0.6668, 0.4979], ["Si", 0.8315, 0.9995, 0.499], ["Si", 0.6661, 0.1668, 0.4986], ["Si", 0.8334, 0.5002, 0.4979], ["Si", 0.9992, 0.833, 0.4988], ["Si", 0.9993, 0.3331, 0.4972], ["C", 0.1667, 0.5, 0.4855], ["C", 0.3333, 0.8333, 0.4855], ["C", 0.1667, 1.0, 0.4855], ["C", 0.3333, 0.3333, 0.4855], ["C", 0.5, 0.6667, 0.4855], ["C", 0.5, 0.1667, 0.4855], ["C", 0.6667, 0.5, 0.4855], ["C", 0.8333, 0.8333, 0.4855], ["C", 0.6667, 1.0, 0.4855], ["C", 0.8333, 0.3333, 0.4855], ["C", 0.0, 0.6667, 0.4855], ["C", 0.0, 0.1667, 0.4855], ["Si", 0.1667, 0.5, 0.4476], ["Si", 0.3333, 0.8333, 0.4476], ["Si", 0.1667, 1.0, 0.4476], ["Si", 0.3333, 0.3333, 0.4476], ["Si", 0.5, 0.6667, 0.4476], ["Si", 0.5, 0.1667, 0.4476], ["Si", 0.6667, 0.5, 0.4476], ["Si", 0.8333, 0.8333, 0.4476], ["Si", 0.6667, 1.0, 0.4476], ["Si", 0.8333, 0.3333, 0.4476], ["Si", 0.0, 0.6667, 0.4476], ["Si", 0.0, 0.1667, 0.4476], ["C", 0.1667, 0.6667, 0.435], ["C", 0.3333, 0.0, 0.435], ["C", 0.1667, 0.1667, 0.435], ["C", 0.3333, 0.5, 0.435], ["C", 0.5, 0.8333, 0.435], ["C", 0.5, 0.3333, 0.435], ["C", 0.6667, 0.6667, 0.435], ["C", 0.8333, 0.0, 0.435], ["C", 0.6667, 0.1667, 0.435], ["C", 0.8333, 0.5, 0.435], ["C", 0.0, 0.8333, 0.435], ["C", 0.0, 0.3333, 0.435], ["Si", 0.1667, 0.6667, 0.3972], ["Si", 0.3333, 0.0, 0.3972], ["Si", 0.1667, 0.1667, 0.3972], ["Si", 0.3333, 0.5, 0.3972], ["Si", 0.5, 0.8333, 0.3972], ["Si", 0.5, 0.3333, 0.3972], ["Si", 0.6667, 0.6667, 0.3972], ["Si", 0.8333, 0.0, 0.3972], ["Si", 0.6667, 0.1667, 0.3972], ["Si", 0.8333, 0.5, 0.3972], ["Si", 0.0, 0.8333, 0.3972], ["Si", 0.0, 0.3333, 0.3972], ["C", 1.0, 0.5, 0.3847], ["C", 0.1667, 0.8333, 0.3847], ["C", 0.0, 0.0, 0.3847], ["C", 0.1667, 0.3333, 0.3847], ["C", 0.3333, 0.6667, 0.3847], ["C", 0.3333, 0.1667, 0.3847], ["C", 0.5, 0.5, 0.3847], ["C", 0.6667, 0.8333, 0.3847], ["C", 0.5, 1.0, 0.3847], ["C", 0.6667, 0.3333, 0.3847], ["C", 0.8333, 0.6667, 0.3847], ["C", 0.8333, 0.1667, 0.3847], ["Si", 1.0, 0.5, 0.3468], ["Si", 0.1667, 0.8333, 0.3468], ["Si", 0.0, 0.0, 0.3468], ["Si", 0.1667, 0.3333, 0.3468], ["Si", 0.3333, 0.6667, 0.3468], ["Si", 0.3333, 0.1667, 0.3468], ["Si", 0.5, 0.5, 0.3468], ["Si", 0.6667, 0.8333, 0.3468], ["Si", 0.5, 1.0, 0.3468], ["Si", 0.6667, 0.3333, 0.3468], ["Si", 0.8333, 0.6667, 0.3468], ["Si", 0.8333, 0.1667, 0.3468], ["C", 0.1667, 0.6667, 0.3342], ["C", 0.3333, 0.0, 0.3342], ["C", 0.1667, 0.1667, 0.3342], ["C", 0.3333, 0.5, 0.3342], ["C", 0.5, 0.8333, 0.3342], ["C", 0.5, 0.3333, 0.3342], ["C", 0.6667, 0.6667, 0.3342], ["C", 0.8333, 0.0, 0.3342], ["C", 0.6667, 0.1667, 0.3342], ["C", 0.8333, 0.5, 0.3342], ["C", 0.0, 0.8333, 0.3342], ["C", 0.0, 0.3333, 0.3342], ["H", 0.1667, 0.6667, 0.3128], ["H", 0.3333, 0.0, 0.3128], ["H", 0.1667, 0.1667, 0.3128], ["H", 0.3333, 0.5, 0.3128], ["H", 0.5, 0.8333, 0.3128], ["H", 0.5, 0.3333, 0.3128], ["H", 0.6667, 0.6667, 0.3128], ["H", 0.8333, 0.0, 0.3128], ["H", 0.6667, 0.1667, 0.3128], ["H", 0.8333, 0.5, 0.3128], ["H", 0.0, 0.8333, 0.3128], ["H", 0.0, 0.3333, 0.3128], ["Si", 0.0019, 0.5001, 0.9996], ["Si", 0.1718, 0.8383, 0.0013], ["Si", 1.0, 0.9972, 0.997], ["Si", 0.1606, 0.3269, 0.9988], ["Si", 0.3388, 0.6692, 0.0011], ["Si", 0.3327, 0.1634, 0.0002], ["Si", 0.4978, 0.4979, 0.9985], ["Si", 0.6654, 0.8326, 0.0013], ["Si", 0.4992, 0.0023, 0.0036], ["Si", 0.6688, 0.3305, 0.0003], ["Si", 0.8352, 0.665, 0.9979], ["Si", 0.8308, 0.1698, 0.0004], ["C", 0.1693, 0.6678, 0.0117], ["C", 0.3341, 0.0012, 0.0149], ["C", 0.1658, 0.1637, 0.0117], ["C", 0.3312, 0.4981, 0.0117], ["C", 0.5013, 0.8351, 0.014], ["C", 0.5011, 0.3326, 0.0115], ["C", 0.6672, 0.6657, 0.0115], ["C", 0.8342, 0.0015, 0.0111], ["C", 0.6662, 0.1663, 0.0141], ["C", 0.8348, 0.4994, 0.012], ["C", 0.0004, 0.8322, 0.0117], ["C", 0.9988, 0.3336, 0.0126], ["Si", 0.1669, 0.6665, 0.0502], ["Si", 0.333, 0.0005, 0.0515], ["Si", 0.1662, 0.1656, 0.0497], ["Si", 0.3327, 0.4992, 0.0498], ["Si", 0.5001, 0.8334, 0.0512], ["Si", 0.5001, 0.3333, 0.0498], ["Si", 0.667, 0.6661, 0.0497], ["Si", 0.8342, 0.0005, 0.0498], ["Si", 0.6668, 0.167, 0.0511], ["Si", 0.8337, 0.5, 0.0499], ["Si", 0.9998, 0.8333, 0.0497], ["Si", 0.9997, 0.3334, 0.0502], ["C", 0.1667, 0.5, 0.0629], ["C", 0.3333, 0.8333, 0.0629], ["C", 0.1667, 1.0, 0.0629], ["C", 0.3333, 0.3333, 0.0629], ["C", 0.5, 0.6667, 0.0629], ["C", 0.5, 0.1667, 0.0629], ["C", 0.6667, 0.5, 0.0629], ["C", 0.8333, 0.8333, 0.0629], ["C", 0.6667, 1.0, 0.0629], ["C", 0.8333, 0.3333, 0.0629], ["C", 0.0, 0.6667, 0.0629], ["C", 0.0, 0.1667, 0.0629], ["Si", 0.1667, 0.5, 0.1008], ["Si", 0.3333, 0.8333, 0.1008], ["Si", 0.1667, 1.0, 0.1008], ["Si", 0.3333, 0.3333, 0.1008], ["Si", 0.5, 0.6667, 0.1008], ["Si", 0.5, 0.1667, 0.1008], ["Si", 0.6667, 0.5, 0.1008], ["Si", 0.8333, 0.8333, 0.1008], ["Si", 0.6667, 1.0, 0.1008], ["Si", 0.8333, 0.3333, 0.1008], ["Si", 0.0, 0.6667, 0.1008], ["Si", 0.0, 0.1667, 0.1008], ["C", 0.1667, 0.6667, 0.1134], ["C", 0.3333, 0.0, 0.1134], ["C", 0.1667, 0.1667, 0.1134], ["C", 0.3333, 0.5, 0.1134], ["C", 0.5, 0.8333, 0.1134], ["C", 0.5, 0.3333, 0.1134], ["C", 0.6667, 0.6667, 0.1134], ["C", 0.8333, 0.0, 0.1134], ["C", 0.6667, 0.1667, 0.1134], ["C", 0.8333, 0.5, 0.1134], ["C", 0.0, 0.8333, 0.1134], ["C", 0.0, 0.3333, 0.1134], ["Si", 0.1667, 0.6667, 0.1512], ["Si", 0.3333, 0.0, 0.1512], ["Si", 0.1667, 0.1667, 0.1512], ["Si", 0.3333, 0.5, 0.1512], ["Si", 0.5, 0.8333, 0.1512], ["Si", 0.5, 0.3333, 0.1512], ["Si", 0.6667, 0.6667, 0.1512], ["Si", 0.8333, 0.0, 0.1512], ["Si", 0.6667, 0.1667, 0.1512], ["Si", 0.8333, 0.5, 0.1512], ["Si", 0.0, 0.8333, 0.1512], ["Si", 0.0, 0.3333, 0.1512], ["C", 1.0, 0.5, 0.1636], ["C", 0.1667, 0.8333, 0.1636], ["C", 0.0, 0.0, 0.1636], ["C", 0.1667, 0.3333, 0.1636], ["C", 0.3333, 0.6667, 0.1636], ["C", 0.3333, 0.1667, 0.1636], ["C", 0.5, 0.5, 0.1636], ["C", 0.6667, 0.8333, 0.1636], ["C", 0.5, 1.0, 0.1636], ["C", 0.6667, 0.3333, 0.1636], ["C", 0.8333, 0.6667, 0.1636], ["C", 0.8333, 0.1667, 0.1636], ["Si", 1.0, 0.5, 0.2015], ["Si", 0.1667, 0.8333, 0.2015], ["Si", 0.0, 0.0, 0.2015], ["Si", 0.1667, 0.3333, 0.2015], ["Si", 0.3333, 0.6667, 0.2015], ["Si", 0.3333, 0.1667, 0.2015], ["Si", 0.5, 0.5, 0.2015], ["Si", 0.6667, 0.8333, 0.2015], ["Si", 0.5, 1.0, 0.2015], ["Si", 0.6667, 0.3333, 0.2015], ["Si", 0.8333, 0.6667, 0.2015], ["Si", 0.8333, 0.1667, 0.2015], ["C", 0.1667, 0.6667, 0.2141], ["C", 0.3333, 0.0, 0.2141], ["C", 0.1667, 0.1667, 0.2141], ["C", 0.3333, 0.5, 0.2141], ["C", 0.5, 0.8333, 0.2141], ["C", 0.5, 0.3333, 0.2141], ["C", 0.6667, 0.6667, 0.2141], ["C", 0.8333, 0.0, 0.2141], ["C", 0.6667, 0.1667, 0.2141], ["C", 0.8333, 0.5, 0.2141], ["C", 0.0, 0.8333, 0.2141], ["C", 0.0, 0.3333, 0.2141], ["H", 0.1667, 0.6667, 0.2355], ["H", 0.3333, 0.0, 0.2355], ["H", 0.1667, 0.1667, 0.2355], ["H", 0.3333, 0.5, 0.2355], ["H", 0.5, 0.8333, 0.2355], ["H", 0.5, 0.3333, 0.2355], ["H", 0.6667, 0.6667, 0.2355], ["H", 0.8333, 0.0, 0.2355], ["H", 0.6667, 0.1667, 0.2355], ["H", 0.8333, 0.5, 0.2355], ["H", 0.0, 0.8333, 0.2355], ["H", 0.0, 0.3333, 0.2355], ["B", 0.2696, 0.6254, 0.8243], ["O", 0.8037, 0.6354, 0.5815], ["O", 0.5696, 0.3971, 0.7859], ["O", 0.3152, 0.1601, 0.5818], ["O", 0.5134, 0.8755, 0.9342], ["B", 0.6679, 0.5064, 0.5906], ["B", 0.9843, 0.4766, 0.9404], ["O", 0.0185, 0.5122, 0.9667], ["O", 0.7822, 0.7559, 0.9081], ["O", 0.1899, 0.5868, 0.8447], ["O", 0.0746, 0.5566, 0.92], ["O", 0.0082, 0.1136, 0.8042], ["Ba", 0.3784, 0.782, 0.8883], ["O", 0.2031, 0.1554, 0.7533], ["O", 0.6854, 0.2454, 0.6556], ["Ba", 0.8344, 0.0252, 0.9306], ["Ba", 0.4778, 0.1532, 0.6153], ["O", 0.0939, 0.9877, 0.6705], ["O", 0.8443, 0.6833, 0.7689], ["O", 0.2847, 0.9772, 0.6491], ["O", 0.5215, 0.6215, 0.9029], ["O", 0.148, 0.6498, 0.619], ["Ba", 0.5336, 0.9856, 0.8053], ["Ba", 0.2324, 0.5883, 0.7438], ["O", 0.2726, 0.9673, 0.8267], ["B", 0.7506, 0.6241, 0.6382], ["O", 0.721, 0.7341, 0.6408], ["Ba", 0.1074, 0.2431, 0.6878], ["O", 0.6379, 0.8336, 0.9681], ["O", 0.4078, 0.7063, 0.6671], ["O", 0.2882, 0.4021, 0.7657], ["B", 0.9219, 0.162, 0.8054], ["Ba", 0.9323, 0.9534, 0.755], ["B", 0.3371, 0.5666, 0.6773], ["O", 0.3364, 0.16, 0.683], ["B", 0.6919, 0.9894, 0.8715], ["O", 0.6814, 0.9546, 0.7628], ["Ba", 0.7729, 0.0016, 0.6109], ["O", 0.3708, 0.9976, 0.9318], ["O", 0.5091, 0.1613, 0.774], ["B", 0.5088, 0.0125, 0.9404], ["O", 0.5217, 0.0083, 0.5825], ["B", 0.2713, 0.3872, 0.8625], ["O", 0.9891, 0.9827, 0.9648], ["O", 0.9247, 0.9407, 0.7048], ["B", 0.2212, 0.9138, 0.8494], ["O", 0.8383, 0.6566, 0.9656], ["O", 0.4337, 0.8655, 0.7496], ["B", 0.5619, 0.305, 0.7663], ["B", 0.0349, 0.9218, 0.6962], ["B", 0.8955, 0.6038, 0.7623], ["O", 0.6709, 0.3708, 0.5814], ["B", 0.186, 0.2766, 0.7531], ["O", 0.8398, 0.1427, 0.6618], ["Ba", 0.554, 0.6083, 0.7785], ["O", 0.9551, 0.5318, 0.7557], ["O", 0.4895, 0.4929, 0.9663], ["O", 0.6785, 0.3149, 0.9675], ["O", 0.8328, 0.2068, 0.8049], ["B", 0.2482, 0.0453, 0.6675], ["O", 0.4759, 0.0052, 0.9704], ["B", 0.7454, 0.1851, 0.6722], ["Ba", 0.3069, 0.2139, 0.8036], ["B", 0.741, 0.245, 0.9515], ["O", 0.3748, 0.6985, 0.9676], ["Ba", 0.67, 0.8654, 0.6858], ["O", 0.6004, 0.3403, 0.7397], ["Ba", 0.9462, 0.3758, 0.8781], ["O", 0.3447, 0.3979, 0.8422], ["O", 0.1703, 0.797, 0.5802], ["O", 0.9833, 0.9989, 0.5829], ["Ba", 0.0317, 0.8148, 0.9304], ["O", 0.3537, 0.6746, 0.8043], ["O", 0.5609, 0.747, 0.7342], ["O", 0.1405, 0.312, 0.9671], ["O", 0.852, 0.2081, 0.5814], ["O", 0.8568, 0.6142, 0.6517], ["Ba", 0.8788, 0.4098, 0.6183], ["O", 0.8097, 0.1802, 0.9679], ["Ba", 0.5943, 0.3854, 0.6858], ["O", 0.3748, 0.4655, 0.6703], ["Ba", 0.1529, 0.7092, 0.668], ["O", 0.334, 0.1327, 0.9677], ["B", 0.5588, 0.858, 0.7481], ["O", 0.192, 0.3695, 0.8826], ["O", 0.1016, 0.8614, 0.7096], ["Ba", 0.7895, 0.2357, 0.7475], ["Ba", 0.2869, 0.4701, 0.9339], ["O", 0.2966, 0.6576, 0.5807], ["O", 0.8532, 0.3561, 0.9326], ["O", 0.6553, 0.8549, 0.8844], ["O", 0.2071, 0.8697, 0.9687], ["B", 0.331, 0.0041, 0.9594], ["B", 0.6551, 0.7386, 0.8984], ["O", 0.1776, 0.861, 0.8722], ["Ba", 0.6505, 0.4885, 0.9325], ["O", 0.5827, 0.9778, 0.8555], ["B", 0.1651, 0.6602, 0.591], ["O", 0.6382, 0.1366, 0.9328], ["O", 0.0343, 0.5317, 0.5785], ["O", 0.6357, 0.8004, 0.5812], ["O", 0.5337, 0.4978, 0.5805], ["O", 0.8176, 0.1101, 0.878], ["O", 0.664, 0.5037, 0.6202], ["B", 0.5068, 0.8005, 0.9572], ["O", 0.7089, 0.1651, 0.6992], ["Ba", 0.4482, 0.6134, 0.618], ["Ba", 0.0426, 0.8621, 0.6154], ["Ba", 0.3625, 0.0514, 0.7301], ["O", 0.214, 0.5273, 0.6935], ["O", 0.0646, 0.2685, 0.7409]]}, "definitions": "The barrier for holes is the channel's valence edge less the insulator's, and that for electrons is the insulator's conduction edge less the channel's. By our own rule, the glass's valence edge passes over one filled level for every 20 anions, which in oxides usually puts it 0.2 to 0.7 eV under the highest, and with nitrogen can put it further. Its conduction edge passes over up to as many empty levels that are spread over fewer than ten atoms.", "run_times": ["r²SCAN and HSE06 on the channel's crystal (8 atoms): 8 s on 16 vCPUs (Intel Xeon).", "melt, quench and vibrations of the glass with PET-MAD, 6 runs (108 atoms): 2,261 to 2,433 s each on 4 vCPUs (AMD EPYC).", "r²SCAN relaxation of the glass in the DFT code, 6 runs (108 atoms): 517 to 604 s each on 16 vCPUs (AMD EPYC).", "levels of the glass in the DFT code, once with HSE06 and twice with dielectric-dependent PBE0, 6 runs (108 atoms): 249 to 600 s each on 16 vCPUs (AMD EPYC, Intel Xeon).", "melt and quench of the insulator on the channel with PET-MAD, 10 runs (279 atoms): 724 to 1,791 s each on 16 vCPUs (AMD EPYC, Intel Xeon).", "r²SCAN relaxation of the stack in the DFT code, 10 runs (375 atoms): 254 to 774 s each on 16 vCPUs (AMD EPYC, Intel Xeon)."]}